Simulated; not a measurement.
{"material": "amorphous Hf₀.₇Si₀.₃O₁.₄₅N₀.₃₆ on GaN", "family": "amorphous insulators on GaN and silicon carbide", "design": {"channel": "GaN", "host": "Hf", "guest": "Si", "share": 0.3, "nitrogen": 0.2}, "what": "one periodic stack of amorphous Hf₀.₇Si₀.₃O₁.₄₅N₀.₃₆ and GaN(0001), with two interfaces", "formula": "Ga120Hf28H18N136O65Si12", "method": "Quenched from the melt with the learned potential PET-MAD, and partly relaxed in r²SCAN with the channel's inner planes held. The barriers use this stack's line-up, HSE06 edges for the channel, and dielectric-dependent PBE0 edges for the vibrating glass. The channel is two mirrored halves, whose backs are capped with hydrogen and face each other across a gap.", "check_against_measurements": {"summary": "Barriers for holes were compared with 18 photoemission values from three groups, mostly of simple oxides on GaN. A change of insulator within one group's values was 0.63 eV off, against 1.03 eV for predicting no change, but among the metal oxides alone it was hardly better than predicting no change. Barriers for electrons failed the same check (1.6 eV off, no better than no change), and oxynitrides, the interface's own dipole and the other properties are unchecked.", "properties": {"barrier for holes": {"bar": "missed, with an error in a change of 0.63 eV, where 0.5 was allowed and predicting no change gives 1.03", "least_change_taken_as_resolved": "0.65 eV"}}, "failed": {"barrier for electrons": "an error in a change of 1.63 eV, against a bar of 0.50 and 1.60 for predicting no change"}}, "known_limit": "Against 12 measured cases on GaN and SiC, ten of this method's conduction edges were within about 0.8 eV, as often high as low. MgO's was about 3 eV too low, and that of an oxide of Al and Ti 1.5 eV too high. So a change in the barrier for electrons between insulators was no better than predicting none.", "caveats": ["By our own rule, a cell is partly crystallised if its cations' strongest Bragg peak is over half a perfect crystal's. Glassy ones have 0.15 to 0.4 of it, and some lie between.", "The hybrid's gaps of these glasses can miss those of real films by about 2 eV either way. Silica's is 9.9 eV against a measured 8.9 (Afanas'ev and Stesmans, 2000), and MgO's barriers on GaN are 2.3 eV for holes and 0.1 for electrons, against a measured 1.2 and 2.8 (Supardan and colleagues, 2019)."], "against_photoemission": "This very pair wasn't compared. In the check's HfO₂ on GaN, the barrier for holes is 0.31 eV above the median of 2 series of measurements (whose values span 1.3 eV). Nitrogen moves the valence edge, and this design may miss by another amount.", "quench_ps": 13.8, "partly_crystallised": false, "strongest_bragg_peak_of_the_cations": 0.262, "barriers_ev": {"electrons": 2.399, "holes": -0.282}, "r2scan_gap_at_one_k_point_ev": 1.205, "largest_force_left_ev_angstrom": 0.048, "structure_from_learned_potential": {"lattice_angstrom": [[9.567, 5.524, 0.0], [-9.567, 5.524, 0.0], [0.0, 0.0, 45.371]], "sites_fractional": [["Ga", 0.9984, 0.5013, 0.6188], ["Ga", 0.1667, 0.8342, 0.6182], ["Ga", 0.0066, 0.0045, 0.6172], ["Ga", 0.1699, 0.3379, 0.6183], ["Ga", 0.3301, 0.6675, 0.6207], ["Ga", 0.333, 0.1682, 0.6174], ["Ga", 0.5041, 0.5041, 0.6194], ["Ga", 0.6666, 0.8425, 0.6149], ["Ga", 0.4915, 0.9942, 0.6147], ["Ga", 0.6634, 0.332, 0.6209], ["Ga", 0.8338, 0.6737, 0.6177], ["Ga", 0.8352, 0.1669, 0.6164], ["N", 0.1647, 0.6672, 0.6047], ["N", 0.3268, 0.0013, 0.6026], ["N", 0.1692, 0.1715, 0.6036], ["N", 0.3379, 0.5054, 0.6053], ["N", 0.495, 0.8294, 0.6029], ["N", 0.5011, 0.3363, 0.605], ["N", 0.6668, 0.6727, 0.6043], ["N", 0.8388, 0.0029, 0.6034], ["N", 0.6649, 0.1656, 0.6046], ["N", 0.8286, 0.5015, 0.6057], ["N", 0.0019, 0.8353, 0.6033], ["N", 0.0015, 0.3354, 0.6043], ["Ga", 0.1667, 0.6668, 0.5615], ["Ga", 0.3313, 1.0, 0.5602], ["Ga", 0.1673, 0.1675, 0.5608], ["Ga", 0.3345, 0.5014, 0.5619], ["Ga", 0.4982, 0.8316, 0.5603], ["Ga", 0.5006, 0.334, 0.5616], ["Ga", 0.6665, 0.6667, 0.561], ["Ga", 0.8347, 0.0006, 0.5603], ["Ga", 0.6665, 0.1673, 0.5612], ["Ga", 0.8325, 0.4999, 0.5619], ["Ga", 0.0006, 0.8334, 0.5608], ["Ga", 0.001, 0.3341, 0.5611], ["N", 0.0, 0.5, 0.5471], ["N", 0.1667, 0.8333, 0.5471], ["N", 0.0, 0.0, 0.5471], ["N", 0.1667, 0.3333, 0.5471], ["N", 0.3333, 0.6667, 0.5471], ["N", 0.3333, 0.1667, 0.5471], ["N", 0.5, 0.5, 0.5471], ["N", 0.6667, 0.8333, 0.5471], ["N", 0.5, 0.0, 0.5471], ["N", 0.6667, 0.3333, 0.5471], ["N", 0.8333, 0.6667, 0.5471], ["N", 0.8333, 0.1667, 0.5471], ["Ga", 0.0, 0.5, 0.5039], ["Ga", 0.1667, 0.8333, 0.5039], ["Ga", 0.0, 0.0, 0.5039], ["Ga", 0.1667, 0.3333, 0.5039], ["Ga", 0.3333, 0.6667, 0.5039], ["Ga", 0.3333, 0.1667, 0.5039], ["Ga", 0.5, 0.5, 0.5039], ["Ga", 0.6667, 0.8333, 0.5039], ["Ga", 0.5, 0.0, 0.5039], ["Ga", 0.6667, 0.3333, 0.5039], ["Ga", 0.8333, 0.6667, 0.5039], ["Ga", 0.8333, 0.1667, 0.5039], ["N", 0.1667, 0.6667, 0.4898], ["N", 0.3333, 1.0, 0.4898], ["N", 0.1667, 0.1667, 0.4898], ["N", 0.3333, 0.5, 0.4898], ["N", 0.5, 0.8333, 0.4898], ["N", 0.5, 0.3333, 0.4898], ["N", 0.6667, 0.6667, 0.4898], ["N", 0.8333, 1.0, 0.4898], ["N", 0.6667, 0.1667, 0.4898], ["N", 0.8333, 0.5, 0.4898], ["N", 0.0, 0.8333, 0.4898], ["N", 1.0, 0.3333, 0.4898], ["Ga", 0.1667, 0.6667, 0.4467], ["Ga", 0.3333, 1.0, 0.4467], ["Ga", 0.1667, 0.1667, 0.4467], ["Ga", 0.3333, 0.5, 0.4467], ["Ga", 0.5, 0.8333, 0.4467], ["Ga", 0.5, 0.3333, 0.4467], ["Ga", 0.6667, 0.6667, 0.4467], ["Ga", 0.8333, 1.0, 0.4467], ["Ga", 0.6667, 0.1667, 0.4467], ["Ga", 0.8333, 0.5, 0.4467], ["Ga", 0.0, 0.8333, 0.4467], ["Ga", 1.0, 0.3333, 0.4467], ["N", 0.0, 0.5, 0.4326], ["N", 0.1667, 0.8333, 0.4326], ["N", 0.0, 0.0, 0.4326], ["N", 0.1667, 0.3333, 0.4326], ["N", 0.3333, 0.6667, 0.4326], ["N", 0.3333, 0.1667, 0.4326], ["N", 0.5, 0.5, 0.4326], ["N", 0.6667, 0.8333, 0.4326], ["N", 0.5, 0.0, 0.4326], ["N", 0.6667, 0.3333, 0.4326], ["N", 0.8333, 0.6667, 0.4326], ["N", 0.8333, 0.1667, 0.4326], ["Ga", 0.0, 0.5, 0.3894], ["Ga", 0.1667, 0.8333, 0.3894], ["Ga", 0.0, 0.0, 0.3894], ["Ga", 0.1667, 0.3333, 0.3894], ["Ga", 0.3333, 0.6667, 0.3894], ["Ga", 0.3333, 0.1667, 0.3894], ["Ga", 0.5, 0.5, 0.3894], ["Ga", 0.6667, 0.8333, 0.3894], ["Ga", 0.5, 0.0, 0.3894], ["Ga", 0.6667, 0.3333, 0.3894], ["Ga", 0.8333, 0.6667, 0.3894], ["Ga", 0.8333, 0.1667, 0.3894], ["N", 0.1667, 0.6667, 0.3753], ["N", 0.3333, 1.0, 0.3753], ["N", 0.1667, 0.1667, 0.3753], ["N", 0.3333, 0.5, 0.3753], ["N", 0.5, 0.8333, 0.3753], ["N", 0.5, 0.3333, 0.3753], ["N", 0.6667, 0.6667, 0.3753], ["N", 0.8333, 1.0, 0.3753], ["N", 0.6667, 0.1667, 0.3753], ["N", 0.8333, 0.5, 0.3753], ["N", 0.0, 0.8333, 0.3753], ["N", 1.0, 0.3333, 0.3753], ["H", 0.3333, 1.0, 0.3528], ["H", 0.1667, 0.1667, 0.3528], ["H", 0.3333, 0.5, 0.3528], ["H", 0.5, 0.8333, 0.3528], ["H", 0.6667, 0.6667, 0.3528], ["H", 0.6667, 0.1667, 0.3528], ["H", 0.8333, 0.5, 0.3528], ["H", 0.0, 0.8333, 0.3528], ["H", 1.0, 0.3333, 0.3528], ["Ga", 0.9947, 0.4932, 0.0005], ["Ga", 0.1621, 0.8293, 0.0013], ["Ga", 0.9977, 0.9954, 0.0014], ["Ga", 0.1611, 0.3308, 0.9983], ["Ga", 0.3318, 0.6574, 0.9997], ["Ga", 0.3306, 0.1634, 0.9969], ["Ga", 0.4902, 0.4889, 0.9975], ["Ga", 0.6658, 0.8277, 0.0004], ["Ga", 0.4913, 0.9866, 0.0001], ["Ga", 0.6609, 0.3357, 0.9992], ["Ga", 0.8305, 0.6605, 0.0033], ["Ga", 0.8281, 0.1623, 0.0072], ["N", 0.1643, 0.6614, 0.0124], ["N", 0.3297, 0.9962, 0.0136], ["N", 0.1644, 0.1648, 0.0124], ["N", 0.3284, 0.4921, 0.0144], ["N", 0.4977, 0.8261, 0.0147], ["N", 0.4929, 0.327, 0.0142], ["N", 0.6604, 0.6572, 0.013], ["N", 0.8306, 0.9965, 0.0148], ["N", 0.6587, 0.162, 0.0118], ["N", 0.8313, 0.4948, 0.0157], ["N", 0.9969, 0.8281, 0.0159], ["N", 0.9952, 0.3287, 0.0148], ["Ga", 0.167, 0.6662, 0.0569], ["Ga", 0.3329, 0.0006, 0.057], ["Ga", 0.1678, 0.1675, 0.0563], ["Ga", 0.3334, 0.4989, 0.057], ["Ga", 0.4994, 0.8321, 0.0574], ["Ga", 0.4985, 0.3328, 0.0567], ["Ga", 0.6646, 0.6643, 0.057], ["Ga", 0.8332, 0.9981, 0.0584], ["Ga", 0.6638, 0.1666, 0.0575], ["Ga", 0.8331, 0.4991, 0.058], ["Ga", 0.0001, 0.8327, 0.0583], ["Ga", 0.0018, 0.3345, 0.0582], ["N", 0.0, 0.5, 0.0713], ["N", 0.1667, 0.8333, 0.0713], ["N", 0.0, 0.0, 0.0713], ["N", 0.1667, 0.3333, 0.0713], ["N", 0.3333, 0.6667, 0.0713], ["N", 0.3333, 0.1667, 0.0713], ["N", 0.5, 0.5, 0.0713], ["N", 0.6667, 0.8333, 0.0713], ["N", 0.5, 0.0, 0.0713], ["N", 0.6667, 0.3333, 0.0713], ["N", 0.8333, 0.6667, 0.0713], ["N", 0.8333, 0.1667, 0.0713], ["Ga", 0.0, 0.5, 0.1145], ["Ga", 0.1667, 0.8333, 0.1145], ["Ga", 0.0, 0.0, 0.1145], ["Ga", 0.1667, 0.3333, 0.1145], ["Ga", 0.3333, 0.6667, 0.1145], ["Ga", 0.3333, 0.1667, 0.1145], ["Ga", 0.5, 0.5, 0.1145], ["Ga", 0.6667, 0.8333, 0.1145], ["Ga", 0.5, 0.0, 0.1145], ["Ga", 0.6667, 0.3333, 0.1145], ["Ga", 0.8333, 0.6667, 0.1145], ["Ga", 0.8333, 0.1667, 0.1145], ["N", 0.1667, 0.6667, 0.1286], ["N", 0.3333, 1.0, 0.1286], ["N", 0.1667, 0.1667, 0.1286], ["N", 0.3333, 0.5, 0.1286], ["N", 0.5, 0.8333, 0.1286], ["N", 0.5, 0.3333, 0.1286], ["N", 0.6667, 0.6667, 0.1286], ["N", 0.8333, 1.0, 0.1286], ["N", 0.6667, 0.1667, 0.1286], ["N", 0.8333, 0.5, 0.1286], ["N", 0.0, 0.8333, 0.1286], ["N", 1.0, 0.3333, 0.1286], ["Ga", 0.1667, 0.6667, 0.1717], ["Ga", 0.3333, 1.0, 0.1717], ["Ga", 0.1667, 0.1667, 0.1717], ["Ga", 0.3333, 0.5, 0.1717], ["Ga", 0.5, 0.8333, 0.1717], ["Ga", 0.5, 0.3333, 0.1717], ["Ga", 0.6667, 0.6667, 0.1717], ["Ga", 0.8333, 1.0, 0.1717], ["Ga", 0.6667, 0.1667, 0.1717], ["Ga", 0.8333, 0.5, 0.1717], ["Ga", 0.0, 0.8333, 0.1717], ["Ga", 1.0, 0.3333, 0.1717], ["N", 0.0, 0.5, 0.1858], ["N", 0.1667, 0.8333, 0.1858], ["N", 0.0, 0.0, 0.1858], ["N", 0.1667, 0.3333, 0.1858], ["N", 0.3333, 0.6667, 0.1858], ["N", 0.3333, 0.1667, 0.1858], ["N", 0.5, 0.5, 0.1858], ["N", 0.6667, 0.8333, 0.1858], ["N", 0.5, 0.0, 0.1858], ["N", 0.6667, 0.3333, 0.1858], ["N", 0.8333, 0.6667, 0.1858], ["N", 0.8333, 0.1667, 0.1858], ["Ga", 0.0, 0.5, 0.229], ["Ga", 0.1667, 0.8333, 0.229], ["Ga", 0.0, 0.0, 0.229], ["Ga", 0.1667, 0.3333, 0.229], ["Ga", 0.3333, 0.6667, 0.229], ["Ga", 0.3333, 0.1667, 0.229], ["Ga", 0.5, 0.5, 0.229], ["Ga", 0.6667, 0.8333, 0.229], ["Ga", 0.5, 0.0, 0.229], ["Ga", 0.6667, 0.3333, 0.229], ["Ga", 0.8333, 0.6667, 0.229], ["Ga", 0.8333, 0.1667, 0.229], ["N", 0.1667, 0.6667, 0.2431], ["N", 0.3333, 1.0, 0.2431], ["N", 0.1667, 0.1667, 0.2431], ["N", 0.3333, 0.5, 0.2431], ["N", 0.5, 0.8333, 0.2431], ["N", 0.5, 0.3333, 0.2431], ["N", 0.6667, 0.6667, 0.2431], ["N", 0.8333, 1.0, 0.2431], ["N", 0.6667, 0.1667, 0.2431], ["N", 0.8333, 0.5, 0.2431], ["N", 0.0, 0.8333, 0.2431], ["N", 1.0, 0.3333, 0.2431], ["H", 0.3333, 1.0, 0.2656], ["H", 0.1667, 0.1667, 0.2656], ["H", 0.3333, 0.5, 0.2656], ["H", 0.5, 0.8333, 0.2656], ["H", 0.6667, 0.6667, 0.2656], ["H", 0.6667, 0.1667, 0.2656], ["H", 0.8333, 0.5, 0.2656], ["H", 0.0, 0.8333, 0.2656], ["H", 1.0, 0.3333, 0.2656], ["Hf", 0.2925, 0.4584, 0.9304], ["Si", 0.3487, 0.7304, 0.7985], ["N", 0.3501, 0.0355, 0.7656], ["N", 0.2497, 0.5705, 0.7827], ["Hf", 0.655, 0.8022, 0.795], ["Si", 0.7518, 0.3464, 0.7514], ["O", 0.5287, 0.1455, 0.9171], ["N", 0.673, 0.4291, 0.7684], ["O", 0.7953, 0.1933, 0.9188], ["Hf", 0.4804, 0.1016, 0.68], ["N", 0.0021, 0.6714, 0.7715], ["Hf", 0.501, 0.3163, 0.9325], ["O", 0.8808, 0.1421, 0.84], ["N", 0.8506, 0.4893, 0.9106], ["N", 0.0102, 0.7376, 0.8553], ["O", 0.0139, 0.1963, 0.7588], ["O", 0.0761, 0.9866, 0.7633], ["O", 0.45, 0.9257, 0.9601], ["Si", 0.7127, 0.0651, 0.8414], ["O", 0.6646, 0.137, 0.8678], ["Hf", 0.1012, 0.5622, 0.7534], ["O", 0.2616, 0.8019, 0.8112], ["O", 0.1855, 0.555, 0.9124], ["O", 0.2483, 0.9176, 0.898], ["O", 0.6894, 0.147, 0.8137], ["N", 0.6483, 0.3053, 0.6631], ["O", 0.5472, 0.3256, 0.8739], ["O", 0.5558, 0.53, 0.6599], ["O", 0.126, 0.8136, 0.6607], ["Hf", 0.3343, 0.9849, 0.9357], ["O", 0.8348, 0.1513, 0.6579], ["O", 0.8199, 0.7636, 0.7556], ["O", 0.2986, 0.6612, 0.6604], ["N", 0.452, 0.2426, 0.8096], ["Hf", 0.4783, 0.9853, 0.7478], ["O", 0.0575, 0.6359, 0.7132], ["N", 0.6719, 0.393, 0.9599], ["O", 0.3659, 0.9398, 0.7087], ["O", 0.9677, 0.8216, 0.914], ["Si", 0.6428, 0.106, 0.9043], ["O", 0.3902, 0.0624, 0.85], ["O", 0.1008, 0.2964, 0.9039], ["Hf", 0.6459, 0.7174, 0.6832], ["O", 0.6628, 0.8801, 0.6563], ["O", 0.6697, 0.8308, 0.9605], ["Hf", 0.9187, 0.8441, 0.8741], ["O", 0.5713, 0.9387, 0.9051], ["O", 0.4461, 0.4492, 0.9573], ["O", 0.989, 0.8428, 0.7064], ["O", 0.2931, 0.6974, 0.7324], ["Si", 0.0491, 0.2654, 0.7268], ["Hf", 0.2268, 0.8565, 0.8561], ["Hf", 0.0818, 0.2409, 0.8607], ["O", 0.2479, 0.4703, 0.8585], ["O", 0.3887, 0.3745, 0.903], ["Hf", 0.2433, 0.7454, 0.6908], ["O", 0.1366, 0.355, 0.9593], ["O", 0.9524, 0.4693, 0.96], ["O", 0.0149, 0.0419, 0.8685], ["O", 0.6402, 0.1788, 0.7523], ["Si", 0.3143, 0.1361, 0.8318], ["N", 0.0067, 0.4377, 0.8708], ["O", 0.1004, 0.3028, 0.8142], ["Hf", 0.9756, 0.378, 0.9182], ["O", 0.4791, 0.8549, 0.7792], ["N", 0.4924, 0.5135, 0.8454], ["Si", 0.1806, 0.5506, 0.8758], ["O", 0.3486, 0.169, 0.6594], ["O", 0.4241, 0.9498, 0.6523], ["O", 0.1744, 0.9905, 0.8216], ["O", 0.1611, 0.4296, 0.7286], ["O", 0.79, 0.9385, 0.7034], ["N", 0.2786, 0.2517, 0.849], ["Hf", 0.3842, 0.5601, 0.74], ["Hf", 0.8938, 0.5332, 0.8673], ["O", 0.9714, 0.948, 0.9628], ["Si", 0.0038, 0.8523, 0.6709], ["Hf", 0.1626, 0.8965, 0.7828], ["Hf", 0.5976, 0.4144, 0.695], ["O", 0.4555, 0.6448, 0.9061], ["O", 0.7171, 0.7533, 0.878], ["Hf", 0.4546, 0.2697, 0.7662], ["O", 0.4998, 0.6958, 0.7078], ["N", 0.7749, 0.451, 0.8304], ["Hf", 0.3165, 0.448, 0.8133], ["O", 0.6419, 0.0709, 0.6952], ["O", 0.144, 0.8452, 0.959], ["Si", 0.7397, 0.0169, 0.6798], ["O", 0.5412, 0.6518, 0.7672], ["O", 0.8757, 0.6657, 0.961], ["N", 0.3501, 0.1567, 0.9554], ["O", 0.8494, 0.7359, 0.6574], ["Hf", 0.5299, 0.694, 0.8641], ["O", 0.3515, 0.638, 0.9598], ["O", 0.9739, 0.4741, 0.6584], ["Hf", 0.8918, 0.6597, 0.7297], ["Hf", 0.9039, 0.2004, 0.7939], ["Si", 0.4303, 0.3734, 0.8675], ["Hf", 0.5125, 0.7952, 0.9374], ["Hf", 0.8067, 0.589, 0.7977], ["O", 0.4375, 0.6836, 0.8206], ["Hf", 0.837, 0.3301, 0.6827], ["O", 0.7625, 0.7263, 0.8149], ["O", 0.4699, 0.2281, 0.715], ["O", 0.0973, 0.1614, 0.712], ["Si", 0.8305, 0.5032, 0.9463], ["O", 0.1978, 0.3349, 0.6578], ["O", 0.0442, 0.0038, 0.6575], ["Hf", 0.6065, 0.2603, 0.8366], ["O", 0.9119, 0.2463, 0.7112], ["O", 0.8993, 0.3662, 0.7675], ["N", 0.796, 0.9932, 0.7794], ["O", 0.7074, 0.6132, 0.7091], ["Hf", 0.9073, 0.9656, 0.7458], ["O", 0.278, 0.7115, 0.8656], ["O", 0.6384, 0.8986, 0.8392], ["N", 0.7852, 0.4241, 0.7171], ["Hf", 0.2608, 0.2539, 0.6857], ["O", 0.3541, 0.3784, 0.7726], ["O", 0.4031, 0.4146, 0.7102], ["Si", 0.9911, 0.8287, 0.9481]]}, "structure_after_r2scan": {"lattice_angstrom": [[9.567, 5.524, 0.0], [-9.567, 5.524, 0.0], [0.0, 0.0, 45.371]], "sites_fractional": [["Ga", 0.001, 0.5034, 0.619], ["Ga", 0.1686, 0.8361, 0.6187], ["Ga", 0.0081, 0.0059, 0.6174], ["Ga", 0.1739, 0.3397, 0.6193], ["Ga", 0.332, 0.6696, 0.6214], ["Ga", 0.334, 0.1693, 0.6182], ["Ga", 0.5068, 0.5066, 0.6203], ["Ga", 0.6687, 0.8449, 0.6156], ["Ga", 0.4946, 0.9969, 0.6151], ["Ga", 0.6665, 0.3347, 0.6215], ["Ga", 0.8364, 0.6758, 0.6182], ["Ga", 0.8378, 0.1692, 0.6168], ["N", 0.1671, 0.6696, 0.6049], ["N", 0.3289, 0.0028, 0.6029], ["N", 0.171, 0.1729, 0.6038], ["N", 0.3406, 0.508, 0.6056], ["N", 0.4973, 0.8314, 0.6032], ["N", 0.5029, 0.3382, 0.6054], ["N", 0.6694, 0.6752, 0.6047], ["N", 0.8404, 0.0048, 0.6035], ["N", 0.6678, 0.1682, 0.6047], ["N", 0.8314, 0.5039, 0.6057], ["N", 0.004, 0.8369, 0.6034], ["N", 0.005, 0.3373, 0.6047], ["Ga", 0.1671, 0.6673, 0.5618], ["Ga", 0.3314, 0.0002, 0.5606], ["Ga", 0.1676, 0.1679, 0.5612], ["Ga", 0.3349, 0.5017, 0.5623], ["Ga", 0.4984, 0.8317, 0.5607], ["Ga", 0.5007, 0.3343, 0.5621], ["Ga", 0.6667, 0.6671, 0.5614], ["Ga", 0.8349, 0.0008, 0.5606], ["Ga", 0.6669, 0.1677, 0.5614], ["Ga", 0.8327, 0.5002, 0.5621], ["Ga", 0.0009, 0.8336, 0.561], ["Ga", 0.0016, 0.3344, 0.5615], ["N", 0.0, 0.5, 0.5471], ["N", 0.1667, 0.8333, 0.5471], ["N", 0.0, 0.0, 0.5471], ["N", 0.1667, 0.3333, 0.5471], ["N", 0.3333, 0.6667, 0.5471], ["N", 0.3333, 0.1667, 0.5471], ["N", 0.5, 0.5, 0.5471], ["N", 0.6667, 0.8333, 0.5471], ["N", 0.5, 0.0, 0.5471], ["N", 0.6667, 0.3333, 0.5471], ["N", 0.8333, 0.6667, 0.5471], ["N", 0.8333, 0.1667, 0.5471], ["Ga", 0.0, 0.5, 0.5039], ["Ga", 0.1667, 0.8333, 0.5039], ["Ga", 0.0, 0.0, 0.5039], ["Ga", 0.1667, 0.3333, 0.5039], ["Ga", 0.3333, 0.6667, 0.5039], ["Ga", 0.3333, 0.1667, 0.5039], ["Ga", 0.5, 0.5, 0.5039], ["Ga", 0.6667, 0.8333, 0.5039], ["Ga", 0.5, 0.0, 0.5039], ["Ga", 0.6667, 0.3333, 0.5039], ["Ga", 0.8333, 0.6667, 0.5039], ["Ga", 0.8333, 0.1667, 0.5039], ["N", 0.1667, 0.6667, 0.4898], ["N", 0.3333, 1.0, 0.4898], ["N", 0.1667, 0.1667, 0.4898], ["N", 0.3333, 0.5, 0.4898], ["N", 0.5, 0.8333, 0.4898], ["N", 0.5, 0.3333, 0.4898], ["N", 0.6667, 0.6667, 0.4898], ["N", 0.8333, 1.0, 0.4898], ["N", 0.6667, 0.1667, 0.4898], ["N", 0.8333, 0.5, 0.4898], ["N", 0.0, 0.8333, 0.4898], ["N", 1.0, 0.3333, 0.4898], ["Ga", 0.1667, 0.6667, 0.4467], ["Ga", 0.3333, 1.0, 0.4467], ["Ga", 0.1667, 0.1667, 0.4467], ["Ga", 0.3333, 0.5, 0.4467], ["Ga", 0.5, 0.8333, 0.4467], ["Ga", 0.5, 0.3333, 0.4467], ["Ga", 0.6667, 0.6667, 0.4467], ["Ga", 0.8333, 1.0, 0.4467], ["Ga", 0.6667, 0.1667, 0.4467], ["Ga", 0.8333, 0.5, 0.4467], ["Ga", 0.0, 0.8333, 0.4467], ["Ga", 1.0, 0.3333, 0.4467], ["N", 0.0, 0.5, 0.4326], ["N", 0.1667, 0.8333, 0.4326], ["N", 0.0, 0.0, 0.4326], ["N", 0.1667, 0.3333, 0.4326], ["N", 0.3333, 0.6667, 0.4326], ["N", 0.3333, 0.1667, 0.4326], ["N", 0.5, 0.5, 0.4326], ["N", 0.6667, 0.8333, 0.4326], ["N", 0.5, 0.0, 0.4326], ["N", 0.6667, 0.3333, 0.4326], ["N", 0.8333, 0.6667, 0.4326], ["N", 0.8333, 0.1667, 0.4326], ["Ga", 0.0, 0.5, 0.3894], ["Ga", 0.1667, 0.8333, 0.3894], ["Ga", 0.0, 0.0, 0.3894], ["Ga", 0.1667, 0.3333, 0.3894], ["Ga", 0.3333, 0.6667, 0.3894], ["Ga", 0.3333, 0.1667, 0.3894], ["Ga", 0.5, 0.5, 0.3894], ["Ga", 0.6667, 0.8333, 0.3894], ["Ga", 0.5, 0.0, 0.3894], ["Ga", 0.6667, 0.3333, 0.3894], ["Ga", 0.8333, 0.6667, 0.3894], ["Ga", 0.8333, 0.1667, 0.3894], ["N", 0.1667, 0.6667, 0.3753], ["N", 0.3333, 1.0, 0.3753], ["N", 0.1667, 0.1667, 0.3753], ["N", 0.3333, 0.5, 0.3753], ["N", 0.5, 0.8333, 0.3753], ["N", 0.5, 0.3333, 0.3753], ["N", 0.6667, 0.6667, 0.3753], ["N", 0.8333, 1.0, 0.3753], ["N", 0.6667, 0.1667, 0.3753], ["N", 0.8333, 0.5, 0.3753], ["N", 0.0, 0.8333, 0.3753], ["N", 1.0, 0.3333, 0.3753], ["H", 0.3333, 1.0, 0.3528], ["H", 0.1667, 0.1667, 0.3528], ["H", 0.3333, 0.5, 0.3528], ["H", 0.5, 0.8333, 0.3528], ["H", 0.6667, 0.6667, 0.3528], ["H", 0.6667, 0.1667, 0.3528], ["H", 0.8333, 0.5, 0.3528], ["H", 0.0, 0.8333, 0.3528], ["H", 1.0, 0.3333, 0.3528], ["Ga", 0.9971, 0.4949, 0.0004], ["Ga", 0.1634, 0.8309, 0.0004], ["Ga", 1.0, 0.9969, 0.0005], ["Ga", 0.1634, 0.3332, 0.9979], ["Ga", 0.3345, 0.6592, 0.9995], ["Ga", 0.3339, 0.1658, 0.9961], ["Ga", 0.492, 0.4899, 0.9973], ["Ga", 0.6675, 0.8284, 0.0006], ["Ga", 0.493, 0.9875, 0.0001], ["Ga", 0.6637, 0.3387, 0.9987], ["Ga", 0.8328, 0.6625, 0.0023], ["Ga", 0.8301, 0.1634, 0.0065], ["N", 0.1667, 0.6636, 0.0124], ["N", 0.3309, 0.9969, 0.0134], ["N", 0.1665, 0.1665, 0.0122], ["N", 0.3304, 0.4936, 0.0145], ["N", 0.5, 0.8275, 0.015], ["N", 0.4952, 0.3284, 0.0142], ["N", 0.6627, 0.658, 0.0131], ["N", 0.8333, 0.998, 0.0147], ["N", 0.6608, 0.1634, 0.0119], ["N", 0.8341, 0.4976, 0.0156], ["N", 0.9986, 0.8296, 0.0156], ["N", 0.9967, 0.3299, 0.0148], ["Ga", 0.1673, 0.6668, 0.0565], ["Ga", 0.3327, 0.0007, 0.0565], ["Ga", 0.1682, 0.1678, 0.0558], ["Ga", 0.3336, 0.499, 0.0568], ["Ga", 0.4996, 0.8322, 0.0573], ["Ga", 0.4985, 0.3328, 0.0565], ["Ga", 0.6649, 0.664, 0.0567], ["Ga", 0.8336, 0.9984, 0.058], ["Ga", 0.6639, 0.1667, 0.0571], ["Ga", 0.8333, 0.4996, 0.0577], ["Ga", 0.0001, 0.8328, 0.0579], ["Ga", 0.0018, 0.3345, 0.0579], ["N", 0.0, 0.5, 0.0713], ["N", 0.1667, 0.8333, 0.0713], ["N", 0.0, 0.0, 0.0713], ["N", 0.1667, 0.3333, 0.0713], ["N", 0.3333, 0.6667, 0.0713], ["N", 0.3333, 0.1667, 0.0713], ["N", 0.5, 0.5, 0.0713], ["N", 0.6667, 0.8333, 0.0713], ["N", 0.5, 0.0, 0.0713], ["N", 0.6667, 0.3333, 0.0713], ["N", 0.8333, 0.6667, 0.0713], ["N", 0.8333, 0.1667, 0.0713], ["Ga", 0.0, 0.5, 0.1145], ["Ga", 0.1667, 0.8333, 0.1145], ["Ga", 0.0, 0.0, 0.1145], ["Ga", 0.1667, 0.3333, 0.1145], ["Ga", 0.3333, 0.6667, 0.1145], ["Ga", 0.3333, 0.1667, 0.1145], ["Ga", 0.5, 0.5, 0.1145], ["Ga", 0.6667, 0.8333, 0.1145], ["Ga", 0.5, 0.0, 0.1145], ["Ga", 0.6667, 0.3333, 0.1145], ["Ga", 0.8333, 0.6667, 0.1145], ["Ga", 0.8333, 0.1667, 0.1145], ["N", 0.1667, 0.6667, 0.1286], ["N", 0.3333, 1.0, 0.1286], ["N", 0.1667, 0.1667, 0.1286], ["N", 0.3333, 0.5, 0.1286], ["N", 0.5, 0.8333, 0.1286], ["N", 0.5, 0.3333, 0.1286], ["N", 0.6667, 0.6667, 0.1286], ["N", 0.8333, 1.0, 0.1286], ["N", 0.6667, 0.1667, 0.1286], ["N", 0.8333, 0.5, 0.1286], ["N", 0.0, 0.8333, 0.1286], ["N", 1.0, 0.3333, 0.1286], ["Ga", 0.1667, 0.6667, 0.1717], ["Ga", 0.3333, 1.0, 0.1717], ["Ga", 0.1667, 0.1667, 0.1717], ["Ga", 0.3333, 0.5, 0.1717], ["Ga", 0.5, 0.8333, 0.1717], ["Ga", 0.5, 0.3333, 0.1717], ["Ga", 0.6667, 0.6667, 0.1717], ["Ga", 0.8333, 1.0, 0.1717], ["Ga", 0.6667, 0.1667, 0.1717], ["Ga", 0.8333, 0.5, 0.1717], ["Ga", 0.0, 0.8333, 0.1717], ["Ga", 1.0, 0.3333, 0.1717], ["N", 0.0, 0.5, 0.1858], ["N", 0.1667, 0.8333, 0.1858], ["N", 0.0, 0.0, 0.1858], ["N", 0.1667, 0.3333, 0.1858], ["N", 0.3333, 0.6667, 0.1858], ["N", 0.3333, 0.1667, 0.1858], ["N", 0.5, 0.5, 0.1858], ["N", 0.6667, 0.8333, 0.1858], ["N", 0.5, 0.0, 0.1858], ["N", 0.6667, 0.3333, 0.1858], ["N", 0.8333, 0.6667, 0.1858], ["N", 0.8333, 0.1667, 0.1858], ["Ga", 0.0, 0.5, 0.229], ["Ga", 0.1667, 0.8333, 0.229], ["Ga", 0.0, 0.0, 0.229], ["Ga", 0.1667, 0.3333, 0.229], ["Ga", 0.3333, 0.6667, 0.229], ["Ga", 0.3333, 0.1667, 0.229], ["Ga", 0.5, 0.5, 0.229], ["Ga", 0.6667, 0.8333, 0.229], ["Ga", 0.5, 0.0, 0.229], ["Ga", 0.6667, 0.3333, 0.229], ["Ga", 0.8333, 0.6667, 0.229], ["Ga", 0.8333, 0.1667, 0.229], ["N", 0.1667, 0.6667, 0.2431], ["N", 0.3333, 1.0, 0.2431], ["N", 0.1667, 0.1667, 0.2431], ["N", 0.3333, 0.5, 0.2431], ["N", 0.5, 0.8333, 0.2431], ["N", 0.5, 0.3333, 0.2431], ["N", 0.6667, 0.6667, 0.2431], ["N", 0.8333, 1.0, 0.2431], ["N", 0.6667, 0.1667, 0.2431], ["N", 0.8333, 0.5, 0.2431], ["N", 0.0, 0.8333, 0.2431], ["N", 1.0, 0.3333, 0.2431], ["H", 0.3333, 1.0, 0.2656], ["H", 0.1667, 0.1667, 0.2656], ["H", 0.3333, 0.5, 0.2656], ["H", 0.5, 0.8333, 0.2656], ["H", 0.6667, 0.6667, 0.2656], ["H", 0.6667, 0.1667, 0.2656], ["H", 0.8333, 0.5, 0.2656], ["H", 0.0, 0.8333, 0.2656], ["H", 1.0, 0.3333, 0.2656], ["Hf", 0.3002, 0.4631, 0.93], ["Si", 0.3644, 0.7416, 0.7989], ["N", 0.3623, 0.043, 0.766], ["N", 0.2637, 0.5812, 0.7832], ["Hf", 0.6733, 0.815, 0.7955], ["Si", 0.7632, 0.3599, 0.7523], ["O", 0.5397, 0.1506, 0.9179], ["N", 0.6898, 0.448, 0.769], ["O", 0.8056, 0.199, 0.9203], ["Hf", 0.487, 0.1094, 0.6804], ["N", 0.0129, 0.6815, 0.7725], ["Hf", 0.5098, 0.3209, 0.9315], ["O", 0.8958, 0.1496, 0.8407], ["N", 0.8605, 0.4945, 0.9106], ["N", 0.0238, 0.747, 0.8548], ["O", 0.0287, 0.2093, 0.7593], ["O", 0.0894, 0.997, 0.7637], ["O", 0.4563, 0.928, 0.9605], ["Si", 0.7284, 0.0766, 0.8418], ["O", 0.6796, 0.146, 0.8688], ["Hf", 0.1125, 0.5733, 0.7543], ["O", 0.2765, 0.8123, 0.8116], ["O", 0.1955, 0.5632, 0.913], ["O", 0.2568, 0.9215, 0.8985], ["O", 0.7082, 0.1631, 0.8146], ["N", 0.6571, 0.3127, 0.6637], ["O", 0.5601, 0.335, 0.8756], ["O", 0.5633, 0.5367, 0.6607], ["O", 0.1324, 0.8204, 0.6611], ["Hf", 0.3435, 0.9893, 0.9356], ["O", 0.8412, 0.1578, 0.6582], ["O", 0.8297, 0.7787, 0.7577], ["O", 0.3046, 0.6681, 0.661], ["N", 0.469, 0.2503, 0.8107], ["Hf", 0.4893, 0.9935, 0.7481], ["O", 0.067, 0.6476, 0.7146], ["N", 0.6779, 0.3998, 0.9598], ["O", 0.3744, 0.9495, 0.7091], ["O", 0.9719, 0.8252, 0.9123], ["Si", 0.6549, 0.1126, 0.905], ["O", 0.404, 0.0722, 0.8515], ["O", 0.1142, 0.3053, 0.9043], ["Hf", 0.6531, 0.7259, 0.6845], ["O", 0.6689, 0.8867, 0.6568], ["O", 0.6779, 0.8336, 0.961], ["Hf", 0.9241, 0.8521, 0.8716], ["O", 0.5811, 0.9451, 0.9059], ["O", 0.4503, 0.4505, 0.9576], ["O", 0.995, 0.8506, 0.7069], ["O", 0.3041, 0.7107, 0.7335], ["Si", 0.0627, 0.2779, 0.7272], ["Hf", 0.2394, 0.8655, 0.8562], ["Hf", 0.0977, 0.2495, 0.861], ["O", 0.264, 0.4809, 0.8596], ["O", 0.3998, 0.3841, 0.9032], ["Hf", 0.2522, 0.7545, 0.6919], ["O", 0.1407, 0.3638, 0.9594], ["O", 0.9571, 0.4747, 0.9603], ["O", 0.0317, 0.0501, 0.8692], ["O", 0.6416, 0.1946, 0.7531], ["Si", 0.3301, 0.1461, 0.8327], ["N", 0.0195, 0.4449, 0.8711], ["O", 0.1159, 0.3144, 0.815], ["Hf", 0.9862, 0.3856, 0.9186], ["O", 0.495, 0.8659, 0.7797], ["N", 0.5096, 0.5266, 0.8462], ["Si", 0.1931, 0.5592, 0.8762], ["O", 0.3511, 0.1693, 0.6596], ["O", 0.4356, 0.9585, 0.6529], ["O", 0.1896, 0.0021, 0.8222], ["O", 0.1739, 0.4422, 0.7293], ["O", 0.8003, 0.9475, 0.7035], ["N", 0.2943, 0.2623, 0.8496], ["Hf", 0.3976, 0.5731, 0.7414], ["Hf", 0.9099, 0.544, 0.8675], ["O", 0.9799, 0.9537, 0.9618], ["Si", 0.0077, 0.8561, 0.6714], ["Hf", 0.1751, 0.9071, 0.7836], ["Hf", 0.6116, 0.4266, 0.696], ["O", 0.4641, 0.6497, 0.9068], ["O", 0.7255, 0.7718, 0.8796], ["Hf", 0.4714, 0.2796, 0.7676], ["O", 0.514, 0.7139, 0.7098], ["N", 0.7876, 0.4631, 0.8312], ["Hf", 0.3312, 0.4603, 0.8135], ["O", 0.6511, 0.0796, 0.6962], ["O", 0.1493, 0.8499, 0.9583], ["Si", 0.7471, 0.0242, 0.6803], ["O", 0.5523, 0.6574, 0.7694], ["O", 0.8816, 0.672, 0.9603], ["N", 0.3576, 0.1614, 0.9549], ["O", 0.8544, 0.7355, 0.658], ["Hf", 0.5384, 0.7047, 0.8645], ["O", 0.3612, 0.644, 0.9602], ["O", 0.9814, 0.4802, 0.6586], ["Hf", 0.9001, 0.6706, 0.7314], ["Hf", 0.92, 0.2135, 0.7945], ["Si", 0.4452, 0.3851, 0.8679], ["Hf", 0.5221, 0.7993, 0.9375], ["Hf", 0.8212, 0.6047, 0.7993], ["O", 0.4506, 0.6941, 0.8213], ["Hf", 0.8465, 0.338, 0.6833], ["O", 0.7865, 0.7491, 0.8179], ["O", 0.4702, 0.2394, 0.7134], ["O", 0.1123, 0.1751, 0.7122], ["Si", 0.8366, 0.5086, 0.9459], ["O", 0.2152, 0.3414, 0.6581], ["O", 0.0416, 0.0042, 0.6574], ["Hf", 0.6226, 0.2713, 0.8379], ["O", 0.9241, 0.256, 0.7117], ["O", 0.9098, 0.3761, 0.7678], ["N", 0.8106, 0.0074, 0.7798], ["O", 0.7176, 0.6258, 0.7104], ["Hf", 0.9226, 0.98, 0.7461], ["O", 0.2907, 0.7208, 0.8664], ["O", 0.6502, 0.9104, 0.8391], ["N", 0.7948, 0.4336, 0.7175], ["Hf", 0.2808, 0.2675, 0.6875], ["O", 0.3686, 0.3859, 0.7742], ["O", 0.418, 0.4334, 0.7116], ["Si", 0.997, 0.834, 0.9463]]}, "definitions": "The barrier for holes is the channel's valence edge less the insulator's, and that for electrons is the insulator's conduction edge less the channel's. By our own rule, the glass's valence edge passes over one filled level for every 20 anions, which in oxides usually puts it 0.2 to 0.7 eV under the highest, and with nitrogen can put it further. Its conduction edge passes over up to as many empty levels that are spread over fewer than ten atoms.", "run_times": ["r²SCAN and HSE06 on the channel's crystal (4 atoms): 11 s on 16 vCPUs (Intel Xeon).", "melt, quench and vibrations of the glass with PET-MAD, 6 runs (104 atoms): 2,120 to 2,513 s each on 4 vCPUs (AMD EPYC).", "r²SCAN relaxation of the glass in the DFT code, 6 runs (104 atoms): 270 to 1,382 s each on 16 vCPUs (Intel Xeon).", "levels of the glass in the DFT code, once with HSE06 and twice with dielectric-dependent PBE0, 6 runs (104 atoms): 652 to 1,276 s each on 16 vCPUs (Intel Xeon).", "melt and quench of the insulator on the channel with PET-MAD, 10 runs (289 atoms): 601 to 1,875 s each on 16 vCPUs (AMD EPYC, Intel Xeon).", "r²SCAN relaxation of the stack in the DFT code, 10 runs (379 atoms): 541 to 1,577 s each on 16 vCPUs (Intel Xeon)."]}